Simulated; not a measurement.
{"material": "amorphous Al₆₈Ti₂₅Hf₇ oxide", "family": "optical oxide films and glasses", "design": {"base": "Al", "second": "Ti", "second_percent": 25, "third": "Hf", "third_percent": 7, "fourth": null, "fourth_percent": 0}, "nominal_atomic_percent": {"Al": 25.56, "Hf": 2.63, "O": 62.41, "Ti": 9.4}, "method": "One cell of this glass, which learned potentials quenched from the melt and DFT then relaxed. One cell's values scatter about the glass's. Springs kept the hot anions from pairing. So fast a quench leaves more disorder than a real glass has, and the composition may really crystallise or unmix. VASP then calculated the cells in r²SCAN+rVV10 at one k-point, without spin. A cell counts as relaxed if no force is over 0.15 eV/Å. A learned potential proposes how the ions follow a strain or a field, and directions in which it slides are pinned. That can leave one cell's modulus a fifth too high. The moduli are Voigt's averages, an upper bound. Neighbours are counted within 1.32 times the cation's usual distance to its three nearest anions, and their means are over the cations. The mean bond length averages each kind of bond's median. The formation energy is from the elements' crystals and molecules, whose runs had their own cutoff and k-meshes, with no correction. The electrons' responses are plain r²SCAN's. The spectrum is of independent electrons on a finer mesh, with the empty bands raised by HSE06's shift. Tauc's line is fitted where α is 30,000 to 200,000 per cm, and no gap is given where it ends well below the cells' lowest transitions. The index is at 633 nm, from ε∞ in a finite field, with that spectrum's dispersion.", "check_against_measurements": {"summary": "Against measurements on dense films and bulk glasses of oxides and oxynitrides, this method's mean error, and its root-mean-square error in a change, were: density 1% low and 5% (45 cases); Young's modulus 18% low and 21% (29 cases); index 1% high and 3% (34 cases); dielectric constant κ 3% low and 37% (76 cases); Tauc gap 13% low and 23% (31 cases, and 1 with no value). Over amorphous materials of all sorts, they were 1% high and 2% for 50 bond lengths, and 1% high and 13% for 53 coordination numbers. No formation energy or thermal conductivity was compared.", "properties": {"density": {"bar": "met", "least_change_taken_as_resolved": "12%"}, "Young's modulus": {"bar": "missed, with an error in a change of 21% (23% among films), against a bar of 11% and 64% for predicting no change", "least_change_taken_as_resolved": "26%"}, "refractive index": {"bar": "missed, with an error in a change of 4.1% among films, against a bar of 3.5% and 19% for predicting no change", "least_change_taken_as_resolved": "7%"}, "dielectric constant κ": {"bar": "missed, with an error in a change of 37% (45% among films), against a bar of 15% and 90% for predicting no change", "least_change_taken_as_resolved": "57%"}, "Tauc gap": {"bar": "missed, with an error in a change of 23%, against a bar of 9% and 39% for predicting no change", "least_change_taken_as_resolved": "26%"}, "mean bond length": {"bar": "missed, with an error in a change of 2.7% among films, against a bar of 2% and 22% for predicting no change", "least_change_taken_as_resolved": "4%"}, "mean coordination number": {"bar": "missed, with an error in a change of 13% (15% among films), against a bar of 10% and 69% for predicting no change", "least_change_taken_as_resolved": "17%"}}}, "atoms_in_the_cell": {"Al": 26, "Hf": 2, "O": 63, "Ti": 10}, "density_g_per_cm3": 3.711, "youngs_modulus_gpa": 147.35, "mean_coordination": 4.895, "mean_bond_length_angstrom": 1.864, "formation_energy_ev_per_atom": -3.271, "static_dielectric_constant": 10.624, "refractive_index": 1.878, "tauc_gap_ev": 4.618, "bulk_modulus_gpa": 126.286, "shear_modulus_gpa": 56.433, "electronic_dielectric_constant": 3.418, "hse06_gap_between_levels_at_gamma_ev": 4.441, "failures": [], "structure_from_the_learned_potential": {"cubic_cell_side_angstrom": 10.447, "positions_angstrom": {"Al": [[7.691, 1.549, 4.334], [9.564, 7.289, 3.182], [1.189, 1.7, 1.527], [1.626, 3.135, 6.775], [8.066, 3.175, 8.291], [4.754, 8.14, 4.134], [4.675, 3.394, 5.361], [6.531, 7.238, 2.104], [2.008, 7.08, 3.761], [10.218, 8.312, 5.871], [3.669, 4.744, 7.456], [0.199, 1.595, 9.227], [4.624, 6.651, 9.749], [0.023, 0.855, 5.766], [1.622, 6.858, 0.952], [8.44, 4.473, 2.584], [0.823, 4.634, 2.545], [0.908, 5.901, 7.472], [1.895, 0.049, 7.497], [7.088, 5.157, 10.376], [6.81, 5.364, 7.163], [9.759, 10.259, 2.849], [2.275, 8.832, 9.658], [10.153, 4.53, 10.327], [4.1, 5.23, 2.969], [3.169, 9.568, 1.999]], "Hf": [[9.473, 3.667, 5.348], [2.997, 3.773, 10.228]], "O": [[9.82, 3.917, 1.538], [8.115, 4.146, 6.742], [0.826, 1.628, 7.514], [0.853, 2.433, 5.244], [4.444, 9.618, 3.173], [2.362, 8.031, 2.267], [0.355, 9.794, 6.601], [3.072, 3.753, 5.966], [5.88, 1.374, 2.088], [4.223, 5.028, 9.183], [10.202, 7.226, 7.244], [6.017, 6.486, 0.41], [2.633, 0.433, 5.766], [7.759, 9.334, 7.079], [3.299, 7.503, 4.917], [0.77, 8.063, 10.349], [6.833, 4.238, 8.922], [8.913, 1.635, 5.594], [5.031, 8.989, 5.868], [3.427, 0.769, 8.31], [1.432, 2.328, 10.377], [8.831, 8.374, 4.752], [9.242, 0.507, 9.532], [10.308, 0.6, 1.365], [5.127, 3.96, 3.685], [9.611, 3.155, 9.215], [6.302, 0.525, 4.643], [3.914, 1.85, 4.212], [4.135, 4.429, 1.41], [4.964, 6.75, 2.936], [4.424, 2.318, 0.191], [2.379, 3.721, 8.299], [0.441, 4.479, 6.581], [0.276, 5.681, 9.066], [4.91, 7.347, 8.135], [1.121, 10.27, 9.355], [2.634, 6.219, 7.178], [8.756, 5.704, 10.426], [6.861, 6.674, 5.895], [2.403, 5.396, 3.357], [8.158, 0.418, 3.07], [8.024, 6.316, 2.648], [1.493, 2.895, 2.78], [7.574, 1.565, 7.952], [3.063, 7.26, 10.282], [3.451, 9.794, 0.258], [9.611, 8.728, 2.039], [0.399, 6.432, 2.207], [0.416, 0.262, 4.108], [5.185, 2.003, 6.392], [6.522, 8.398, 3.801], [0.531, 7.462, 4.532], [1.561, 4.962, 0.689], [7.655, 6.521, 8.258], [2.328, 0.607, 2.356], [5.246, 4.704, 6.578], [6.008, 10.341, 9.369], [9.888, 4.837, 3.839], [8.652, 8.615, 9.702], [6.983, 4.039, 1.385], [6.573, 8.921, 1.428], [2.603, 8.825, 7.87], [7.92, 3.237, 3.852]], "Ti": [[9.998, 9.496, 0.135], [5.462, 3.08, 1.869], [4.635, 0.608, 5.534], [3.748, 7.801, 6.886], [4.443, 0.654, 9.724], [6.381, 10.105, 2.706], [2.144, 1.493, 4.081], [9.151, 6.956, 8.969], [7.144, 8.359, 5.633], [7.678, 10.369, 8.577]]}}, "structure_relaxed_by_dft": {"cubic_cell_side_angstrom": 10.443, "positions_angstrom": {"Al": [[7.698, 1.551, 4.337], [9.568, 7.273, 3.184], [1.172, 1.715, 1.537], [1.613, 3.142, 6.783], [8.063, 3.17, 8.276], [4.756, 8.132, 4.131], [4.671, 3.386, 5.371], [6.535, 7.22, 2.102], [2.009, 7.075, 3.759], [10.206, 8.308, 5.874], [3.656, 4.735, 7.465], [0.2, 1.603, 9.22], [4.627, 6.648, 9.74], [0.025, 0.86, 5.779], [1.647, 6.868, 0.956], [8.439, 4.469, 2.583], [0.829, 4.645, 2.542], [0.913, 5.9, 7.483], [1.898, 0.048, 7.502], [7.069, 5.132, 10.373], [6.793, 5.348, 7.143], [9.757, 10.241, 2.848], [2.287, 8.847, 9.662], [10.147, 4.539, 10.311], [4.106, 5.22, 2.992], [3.172, 9.586, 2.012]], "Hf": [[9.475, 3.673, 5.34], [2.994, 3.763, 10.232]], "O": [[9.821, 3.938, 1.53], [8.099, 4.138, 6.729], [0.824, 1.626, 7.502], [0.849, 2.447, 5.239], [4.437, 9.631, 3.204], [2.391, 8.034, 2.282], [0.351, 9.788, 6.602], [3.068, 3.731, 5.982], [5.846, 1.348, 2.065], [4.217, 5.023, 9.191], [10.192, 7.213, 7.235], [6.009, 6.464, 0.414], [2.623, 0.441, 5.764], [7.754, 9.324, 7.061], [3.312, 7.475, 4.92], [0.798, 8.098, 10.388], [6.822, 4.224, 8.912], [8.913, 1.643, 5.598], [5.025, 8.982, 5.853], [3.413, 0.792, 8.339], [1.431, 2.328, 10.376], [8.817, 8.333, 4.751], [9.228, 0.53, 9.545], [10.312, 0.592, 1.371], [5.131, 3.954, 3.708], [9.612, 3.163, 9.193], [6.308, 0.528, 4.613], [3.903, 1.847, 4.182], [4.125, 4.39, 1.444], [4.973, 6.739, 2.934], [4.457, 2.333, 0.166], [2.343, 3.745, 8.309], [0.424, 4.482, 6.594], [0.286, 5.715, 9.085], [4.924, 7.329, 8.119], [1.104, 10.275, 9.342], [2.634, 6.221, 7.184], [8.73, 5.691, 10.386], [6.807, 6.635, 5.845], [2.408, 5.388, 3.371], [8.163, 0.426, 3.062], [8.025, 6.303, 2.639], [1.475, 2.909, 2.787], [7.56, 1.558, 7.949], [3.082, 7.277, 10.28], [3.451, 9.82, 0.271], [9.595, 8.713, 2.044], [0.428, 6.444, 2.218], [0.402, 0.275, 4.111], [5.17, 1.967, 6.366], [6.523, 8.399, 3.802], [0.544, 7.484, 4.536], [1.585, 4.971, 0.7], [7.629, 6.526, 8.209], [2.321, 0.627, 2.359], [5.23, 4.677, 6.594], [6.013, 10.301, 9.364], [9.88, 4.862, 3.836], [8.677, 8.611, 9.655], [6.987, 4.027, 1.387], [6.584, 8.899, 1.437], [2.621, 8.832, 7.874], [7.933, 3.232, 3.838]], "Ti": [[9.996, 9.51, 0.123], [5.461, 3.066, 1.866], [4.625, 0.59, 5.468], [3.755, 7.796, 6.88], [4.459, 0.667, 9.725], [6.402, 10.105, 2.701], [2.125, 1.497, 4.083], [9.125, 6.941, 8.941], [7.134, 8.33, 5.629], [7.672, 10.359, 8.567]]}}, "run_times": ["melt and quench on the learned potential PET-MAD-S 1.6 (with VASP's single points, to correct its pressure), 6 runs (101 to 104 atoms): 6,626 to 7,128 s each on 4 vCPUs (AMD EPYC).", "r²SCAN+rVV10 relaxation in VASP, 6 runs (101 to 104 atoms): 387 to 1,694 s each on 16 vCPUs (AMD EPYC).", "r²SCAN response to a field in VASP, 4 runs (101 to 104 atoms): 591 to 1,176 s each on 16 vCPUs (AMD EPYC, Intel Xeon).", "r²SCAN+rVV10 force constants in VASP, 4 runs (101 to 104 atoms): 443 to 758 s each on 16 vCPUs (AMD EPYC, Intel Xeon).", "r²SCAN+rVV10 elastic constants in VASP, 6 runs (101 to 104 atoms): 734 to 1,424 s each on 16 vCPUs (AMD EPYC, Intel Xeon).", "HSE06 levels in VASP, 4 runs (101 to 104 atoms): 191 to 218 s each on 16 vCPUs (AMD EPYC).", "r²SCAN optical spectrum in VASP, 4 runs (101 to 104 atoms): 440 to 710 s each on 16 vCPUs (AMD EPYC, Intel Xeon)."]}